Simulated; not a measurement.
{"formula": "YMg7", "space_group": "Fm-3m", "property": "relaxed structure and formation energy", "method": {"name": "r²SCAN", "program": "dft", "known_error": "On alloys and other crystals with few anions or none in our tests, it missed measured formation enthalpies by 0.05 eV per atom and volumes by 1.5% on average. Its competing phases and elements may have used any of our builds. Put on one zero, their energies agreed within 0.13 meV per atom in nine of ten, but about one magnetic run in fifty ended in another state."}, "notes": ["A learned potential took the relaxation's first steps, and DFT finished it. No distortion of lower symmetry was looked for, except any that an order of spins or orbitals brings, so the crystal may be unstable against one.", "The hull is built from a list of measured and predicted phases of these elements, in the same method. Most of those were relaxed by a learned potential and then loosely by DFT, which in a few left the potential's cell as it was.", "In our tests the cohesive energies of 22 transition metals missed by 0.4 eV per atom on average, and a compound carries its elements' errors in proportion.", "The states at the Fermi level are averaged over about 0.1 eV.", "A label such as Mg1 counts that element's sites, in the structure's order.", "The formation energy is relative to hcp Y (ferromagnetic in r²SCAN, unlike the real metal; the moments lower that metal by about 40 meV per Y atom) and hcp Mg.", "The relaxed crystal is itself among the listed phases, one from the Materials Project.", "r²SCAN can give a metal moments that are too large, or that the real one lacks, and can choose the wrong order."], "structure": {"cell": {"a": 9.222}, "sites": [["Y", "4a", 0, 0, 0], ["Mg", "4b", 0.5, 0.5, 0.5], ["Mg", "24d", 0, 0.25, 0.25]], "relaxed_in": "r²SCAN", "before_relaxation": {"source": "a calculated one from the Alexandria database", "space_group": "Fm-3m", "cell": {"a": 9.261}, "sites": [["Y", "4a", 0, 0, 0], ["Mg", "4b", 0.5, 0.5, 0.5], ["Mg", "24d", 0, 0.25, 0.25]]}}, "values": {"formation_energy_eV_per_atom": 0.026, "energy_above_hull_meV_per_atom": 78, "cohesive_energy_eV_per_atom": 1.99, "band_gap_eV": 0.0, "states_at_fermi_level_per_eV_per_atom": 0.5, "unenhanced_sommerfeld_coefficient_mJ_per_K2_per_mol_of_atoms": 1.18, "density_g_per_cm3": 2.19, "volume_Å3_per_atom": 24.51, "magnetic_order": "ferromagnetic", "kind_of_order_is_decided_in_this_method": true, "net_moment_μB_per_formula_unit": 1.78, "dimensions_of_bonding": 3, "is_polar": false, "nearest_neighbours_Å": {"Mg–Mg": 3.26, "Y–Mg": 3.26}, "neighbours": {"Y": "12 Mg at 3.26 Å [cuboctahedron]", "Mg1": "12 Mg at 3.26 Å [cuboctahedron]", "Mg2": "2 Y at 3.26 Å and 10 Mg at 3.26 Å [cuboctahedron]"}, "lowest_mixture_of_other_formulas": [{"formula": "Y2Mg7", "space_group": "Cmcm", "share_of_atoms": 0.562, "formation_energy_eV_per_atom": -0.092, "structure_is_by_analogy": true}, {"formula": "Mg", "share_of_atoms": 0.438}], "energy_above_that_mixture_meV_per_atom": 78}, "notes_on_the_results": {"notes": ["Another structure of this formula, one from Alexandria in space group I4/mmm, lies 66 meV per atom below the crystal. That structure has a formation energy of −0.040 eV per atom and 24.0 Å³ per atom, and is listed with 8 atoms in its primitive cell. On its own mesh of k-points, that structure's gap is zero in r²SCAN."]}, "run_times": {"relaxation_and_ground_state": ["The learned potential PET-MAD, first guess at the structure, which DFT may not use (8 atoms): 11 s on 4 vCPUs (Intel Xeon).", "r²SCAN single point, 7 runs: from 6 s (8 atoms, 6×6×6 k-mesh, light settings) to 27 s (16 atoms, 108 k-points, spin-polarised, light settings) on 4 vCPUs (Intel Xeon), summing to 1.7 min.", "r²SCAN single point, 3 runs (spin-polarised): from 18 s (16 atoms, 108 k-points, light settings) to 74 s (32 atoms, 128 k-points) on 16 vCPUs (Intel Xeon), summing to 2.0 min.", "r²SCAN relaxation (8 atoms, 6×6×6 k-mesh, spin-polarised, 4 steps): 5 s on 16 vCPUs (Intel Xeon).", "r²SCAN single point (32 atoms, 128 k-points, spin-polarised): 5.3 min on 16 vCPUs (Intel Xeon).", "r²SCAN single point with band energies (8 atoms, 8×8×8 k-mesh, bands at 51 k-points, spin-polarised): 21 s on 16 vCPUs (Intel Xeon).", "Together these used 2.2 vCPU-hours."]}}